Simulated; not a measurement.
{"formula": "CaBiRuO6", "space_group": "P-31c", "property": "altermagnetism and spin splitting", "method": {"name": "r²SCAN", "program": "dft", "known_error": "Its classing of a given order agreed with a second analysis for all 137 antiferromagnets in our tests, so it is as sure as the calculated order and structure."}, "notes": ["These values belong to the calculated collinear order, which may well not be the real one, and another order would have others.", "The values leave out spin–orbit coupling.", "The remaining notes are on the crystal's structure and ground state.", "The magnetic orders were compared without spin–orbit coupling, which is strong on Ru, and can change which is lowest.", "r²SCAN can choose the wrong magnetic order, or give one to a crystal that really has none."], "caution": "The crystal's structure or ground state is in some doubt; see the notes after the results.", "structure": {"cell": {"a": 5.375, "c": 9.853}, "sites": [["Ca", "2b", 0, 0, 0], ["Bi", "2c", "1/3", "2/3", 0.25], ["Ru", "2d", "2/3", "1/3", 0.25], ["O", "12i", 0.0256, 0.3763, 0.6392]], "relaxed_in": "r²SCAN", "starting_structure": "a calculated one from the Alexandria database"}, "values": {"is_altermagnet": false, "largest_spin_moment_within_a_sphere_μB": 1.44}, "ground_state": {"method": "r²SCAN", "program": "dft", "energy_above_hull_meV_per_atom": 30, "magnetic_order": "antiferromagnetic"}, "notes_on_the_results": {"notes": ["In the calculated order, spins are opposed in 2/3 of the Ru–Ru pairs at 5.37 Å and in 2/3 at 5.82 Å. The real crystal's pattern can be another.", "It isn't an altermagnet, since a translation takes one spin's atoms to the other's, which makes the two spins' bands the same at every k-point. None of the orders that were searched is one.", "The remaining notes are on the crystal's structure and ground state.", "A non-collinear magnetic order, of which none was calculated, is likely to be lower.", "Without a U, the gap in r²SCAN of a compound with moments on an open d shell can be several times too narrow."]}}